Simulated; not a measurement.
{"formula": "Li8PoO6", "space_group": "R-3", "property": "Bader charges", "method": {"name": "r²SCAN, with Bader's analysis of the density", "program": "our DFT code", "known_error": "In our tests on over 100 crystals, our DFT code's and VASP's mean charges of an element differed by 0.01 e in the median, and by about 0.3 e at most, in perchlorates, where our DFT code's match a calculation with all the electrons."}, "notes": ["A Bader charge is not an oxidation state: in a salt it's usually smaller, and in an alloy it also counts how the atoms share the space.", "Our own script averages the atoms' charges, and gives any maximum of the density on a bond between two like atoms of a non-metal or metalloid to those atoms.", "The values leave out spin–orbit coupling.", "The remaining notes are on the crystal's structure and ground state.", "Nearly all the compounds of Po from which the hull is built are copies of like elements' compounds, so a missing competing phase is likelier than usual.", "Without spin–orbit coupling, the gap in r²SCAN of a compound of Pb, Bi or Po can be far wider than the real one, as it is in PbTe and Bi₂Te₃.", "With spin–orbit coupling a gap in r²SCAN is usually too narrow, so it needn't be nearer the real one than the gap without."], "values": {"mean_charges_e": {"Li": 0.88, "Po": 2.26, "O": -1.55}, "mean_basin_volumes_Å3": {"Li": 3.0, "Po": 15.6, "O": 17.4}}, "structure": {"cell": {"a": 5.584, "c": 16.013}, "sites": [["Li", "6c", 0, 0, 0.3563], ["Li", "18f", 0.018, 0.311, 0.2103], ["Po", "3a", 0, 0, 0], ["O", "18f", 0.0042, 0.3546, 0.7528]], "relaxed_in": "r²SCAN", "starting_structure": "a guess, made by putting other elements into another crystal's structure, with its cell estimated from like compounds, by learned potentials and a fit to DFT's volumes"}, "ground_state": {"method": "r²SCAN", "program": "our DFT code", "energy_above_hull_meV_per_atom": 17, "magnetic_order": "none"}, "run_times": {"this_property": ["Our DFT code, r²SCAN single point with Bader charges (15 atoms, 320 k-points): 19 s on 4 vCPUs (Intel Xeon)."]}}